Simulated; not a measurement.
{"formula": "Pm5Re2O12", "space_group": "C2/m", "property": "band gap", "method": {"name": "HSE06, without phonons or spin–orbit coupling", "program": "our DFT code", "known_error": "In our one test on a magnet of a 4d or 5d metal HSE06's gap was about 2 eV wider than the measured one, and in 44 magnetic insulators of 3d metals it missed by 0.7 eV on average."}, "notes": ["Whether the gap is direct is judged in the zone of the magnetic cell, which is twice as large as the crystal's primitive cell and folds its bands.", "Real 4f levels can lie within the gap, and absorb light below it.", "Spin–orbit coupling, which is left out, may change this gap.", "An atomic sphere holds only a third to three quarters of a 4d or 5d ion's spin.", "The remaining notes are on the crystal's structure and ground state.", "Pm is calculated as trivalent, with its 4f electrons held in the core, so their moment and levels are left out. Its PAW file is pslibrary's, regenerated with an added f projector that was set by agreement with VASP.", "The ground state's values with spin–orbit coupling are our DFT code's without it, plus the changes that VASP finds in r²SCAN, since our DFT code can't add it with our PAW files that hold 4f electrons in the core.", "The magnetic orders were compared without spin–orbit coupling, which is strong on Re, and can change which is lowest.", "r²SCAN can choose the wrong magnetic order, or give one to a crystal that really has none."], "caution": "Some of these results are doubtful; see the notes after them.", "values": {"band_gap_eV": 1.17, "gap_type": "indirect", "least_direct_gap_eV": 1.31, "band_gap_with_spin_orbit_eV": null, "sizes_of_the_largest_moments_within_atomic_spheres_μB": {"Re": 0.81, "O": 0.11}}, "structure": {"cell": {"a": 12.776, "b": 5.723, "c": 7.745, "beta": 107.86}, "sites": [["Pm", "2a", 0, 0, 0], ["Pm", "4i", 0.3063, 0, 0.1439], ["Pm", "4i", 0.3134, 0, 0.6703], ["Re", "4h", 0, 0.215, 0.5], ["O", "4i", 0.0007, 0, 0.7002], ["O", "4i", 0.4989, 0, 0.3324], ["O", "8j", 0.1553, 0.2519, 0.0767], ["O", "8j", 0.1598, 0.2484, 0.5791]], "relaxed_in": "r²SCAN", "starting_structure": "a calculated one from the Alexandria database"}, "ground_state": {"method": "r²SCAN", "program": "our DFT code", "energy_above_hull_meV_per_atom": 15, "band_gap_eV": 0.23, "band_gap_with_spin_orbit_eV": 0.23, "magnetic_order_without_4f_moments": "antiferromagnetic"}, "notes_on_the_results": {"notes": ["HSE06's state is the lower of two that were found with the d or f orbitals filled differently, by 5 meV per atom.", "HSE06 can hold up moments and open a false gap in a compound of a 4d or 5d metal that is really a metal, as many ruthenates and molybdates are.", "HSE06 with spin–orbit coupling isn't set up here for magnets. The change that the coupling makes in VASP's r²SCAN would leave a gap of 1.17 eV, but what it does to this partly filled shell there needn't hold in HSE06.", "The remaining notes are on the crystal's structure and ground state.", "The ground state's band edges weren't searched for again with spin–orbit coupling, so its gap with that may be too wide."]}, "run_times": {"this_property": ["Our DFT code, HSE06 single point with band energies, 3 runs (38 atoms, 18 k-points, spin-polarised): from 10 min (bands at 6 k-points) to 18 min (bands at 7 k-points) on 32 vCPUs, summing to 44 min.", "Our DFT code, PBEsol+U single point, 6 runs (38 atoms, 8 k-points, spin-polarised): 68 s to 1.8 min each on 4 vCPUs (Intel Xeon), summing to 8.3 min.", "Our DFT code, PBEsol+U search for the lowest filling of the orbitals (38 atoms, 8 k-points, spin-polarised, light settings): 9.0 min on 4 vCPUs (Intel Xeon).", "Together these used 25 vCPU-hours."]}}